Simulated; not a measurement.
{"formula": "YSc2Au", "space_group": "Cmcm", "property": "magnetic ground state among collinear orders", "method": {"name": "r²SCAN", "program": "dft", "known_error": "On metals with no moment on V to Ni or in an f shell in our tests, it told rightly whether a magnet has a net moment or is an antiferromagnet in 4 of 7, gave moments to 7 of 18 that have no magnetic order, and made weak magnets' moments several times too large. Its competing phases and elements may have used any of our builds. Put on one zero, their energies agreed within 0.13 meV per atom in nine of ten, but about one magnetic run in fifty ended in another state."}, "notes": ["The moments are spins alone, and a site's is that within a sphere whose radius is about 0.4 of its atom's shortest bond.", "The values with spin–orbit coupling rest on a further run, with no atom moved and the spins started along c. All the others leave it out.", "The polarisation is averaged over about 0.1 eV.", "r²SCAN can give a metal moments that are too large, or that the real one lacks, and can choose the wrong order."], "caution": "Some of these results are doubtful; see the notes after them.", "values": {"magnetic_order": "ferromagnetic", "kind_of_order_is_decided_in_this_method": true, "net_moment_μB_per_formula_unit": 1.49, "magnetisation_T": 0.18, "site_moments_μB": {"Y": 0.21, "Sc": 0.22, "Au": 0.03}, "spin_polarisation_at_fermi_level_percent": 30, "with_spin_orbit": {"sizes_of_spin_moments_μB": {"Y": 0.22, "Sc": 0.22}, "net_spin_moment_μB_per_formula_unit": 1.52}, "without_it_on_the_same_k_points": {"sizes_of_spin_moments_μB": {"Y": 0.21, "Sc": 0.22}, "net_spin_moment_μB_per_formula_unit": 1.49}, "list_of_orders": [{"order": "parallel spins", "energy_meV_per_magnetic_atom": 0}, {"order": "spins opposed in all of the Sc–Sc pairs at 3.34 Å and all of the Y–Y pairs at 4.79 Å", "energy_meV_per_magnetic_atom": 6.7}, {"order": "spins opposed in all of the Y–Y pairs at 4.79 Å (no moment on Sc)", "energy_meV_per_magnetic_atom": 10.6}]}, "structure": {"cell": {"a": 3.636, "b": 11.843, "c": 9.16}, "sites": [["Y", "4c", 0, 0.0587, 0.25], ["Sc", "8f", 0, 0.3595, 0.0573], ["Au", "4c", 0, 0.7603, 0.25]], "relaxed_in": "r²SCAN", "starting_structure": "a calculated one from the Alexandria database"}, "ground_state": {"method": "r²SCAN", "program": "dft", "energy_above_hull_meV_per_atom": 84}, "notes_on_the_results": {"notes": ["By their coarse meshes of k-points, the list's energies can be several meV off.", "This is the lowest state found from 14 collinear starts. The list's distances and energies, per Y or Sc atom, are from rougher runs with fewer k-points, on the structure relaxed from parallel spins. With the two compared states relaxed and with the full k-points, the best other state lies 5.2 meV per Y or Sc atom higher. The list leaves out further states, from +12.5 up."]}}